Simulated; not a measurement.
{"step": "CH3OH* → CH3O* + H*", "covered_by": "F*, 12 in the cell, or 11.8 a nm²", "face": "Ru(0001)", "about": "Part of a network of reactions for the thermal atomic layer deposition of Ru on itself. The slab was cut from the crystal at rev-vdW-DF2's lattice (a = 2.711, c = 4.276 Å), and is 6.4 Å thick, with its lowest 50% of atoms held. In rev-vdW-DF2's tests of this slab with Cl, CO and an adatom, a finer k-mesh than the energies' moved an energy of adsorption by up to 0.01 eV (0.5%), a wider cell (where the site was the same) by 0.01 eV (0.6%), and more held layers by 0.07 eV (3.3%), where the percentages are of those energies' mean size.", "method": "Plane-wave PAW DFT in our DFT code. rev-vdW-DF2 made the structures and vibrations, from starts that learned potentials proposed, and r²SCAN+rVV10, optB88-vdW and RPBE are single points on those structures. optB88-vdW is close kin to rev-vdW-DF2, so their agreement shows little. RPBE has no dispersion, so it binds large fragments too weakly, to the slab and to each other. A star marks what is adsorbed. Energies are electronic, with no zero-point energy unless they say so. PET-MAD ran with D3 dispersion. The slab is Ru64, with its lowest 32 atoms held, in a cell of 1.02 nm² by 22.5 Å, with a dipole correction. Its k-mesh is 2×2 shifted for structures and 3×3 shifted for energies, which are extrapolated from a Gaussian smearing of 0.2 eV. Each energy had a search for lower electronic states. rev-vdW-DF2's also tested for a magnet, and the other methods have spin only where it found one. In a bond or a structure the slab's atoms are marked (s) and the layer's (l), and z is from the slab's highest atom under the layer alone. Atoms count as bonded within 1.22 times the sum of their covalent radii plus 0.1 Å, and hollows of different stacking aren't told apart. Wavenumbers are with the slab held still, so by the reduced mass the stretch of a bond to one of its atoms is too low, by up to about half where that atom is much the lighter. The layer is held still too, so the stretch of a heavy atom's bond to one of its light atoms can be several times too low. The layer's copies are spectators, and whatever the equation names is added to them. Every structure has that same count, which stay whole on the slab but are arranged anew, and its energy is taken against the layer alone, as its own search arranged it, which needn't be the lowest way. What is added can squeeze the spectators into the rest of a small cell, which can cost more than on a wide face at this coverage. Only a metal atom that is added, bare or in a complex, may bond to spectators, and not if one of its ligands is their like. Any other bond to one counts as another species, and so as another step. Whether such a layer would form, or last at a process's temperature, isn't tested here. Each reactant and product is at its lowest found, in a cell of its own with the whole layer.", "the_layer_alone_in_rev-vdW-DF2": {"copies_by_their_bonds": {"F to 3 Ru": 8, "F to 1 Ru": 4}}, "search": "The learned potential PET-MAD began 18 scans and 40 guesses with the bonds half made, tried tops in 64 further arrangements of the spectators, and refined the lowest. DFT tried 3 of its lowest paths, and a lower one may exist. Moves between sites, of the spectators too, are taken to be faster than the step.", "known_errors": ["Against 15 barriers of small molecules on Ru, Rh, Ir and NiAl, derived from measurements (three are those of functionals that match molecular beams, one of them RPBE), the mean absolute error was 0.41 eV (46% of the mean size) in rev-vdW-DF2, 0.50 (55%) in r²SCAN+rVV10, 0.35 (39%) in optB88-vdW and 0.16 (18%) in RPBE. On average rev-vdW-DF2 put the 7 from the gas 0.56 eV (77%) too low, the 5 splittings on the surface 0.29 eV (31%) too low and the 3 recombinations 0.28 eV (22%) too high. In rev-vdW-DF2, 29 differences between them of over 0.2 eV (0.87 on average) were 58% off, and 86% had the right sign. So rev-vdW-DF2 missed our pass mark (0.2 eV and 25%, with differences under 50% off and 85% right in sign). RPBE met it. Trends between faces are barely tested. No measured case had a halogen, a precursor or a large ligand, or was on Mo or a silicide.", "That check is of clean faces. Among spectators only two values were checked, water's binding among O on Ru and CO's barrier to burning among O on Rh (with 0.44 of a layer, against the measured 0.5), and the mean absolute error was 0.18 eV (20% of the mean size) in rev-vdW-DF2, 0.33 (37%) in r²SCAN+rVV10, 0.18 (21%) in optB88-vdW and 0.27 (30%) in RPBE. These are too few for a pass.", "A lower arrangement may exist. A fragment that is no step's reactant has seldom had such a start.", "Of 161 random states and tops on covered faces, a search twice as long from another seed found one lower by over 0.1 eV for 29 (18%), by 1.12 eV at most, and only a higher one for 25. It found one for 1 of the 2 that had none.", "In 14 random cases with no spin in the narrower cells, VASP's r²SCAN+rVV10 gave the saddles' heights over their two ends within 0.008 eV of this program's on average (1.0% of their mean size), and 0.04 eV at worst."], "outcome": "The top is a saddle that was converged on DFT's forces, with a negative curvature along its mode. DFT relaxations from its two sides gave the structures before and after it. Those could stop at 0.05 eV/Å, so either may be a shelf and no true minimum.", "top_above_the_reactants_eV": {"covered": {"rev-vdW-DF2": 2.03, "r²SCAN+rVV10": 2.22, "optB88-vdW": 2.09, "RPBE": 2.06, "range": "0.19 eV, 9% of their mean size (0.19 eV without RPBE)"}, "clean": {"rev-vdW-DF2": 0.74, "r²SCAN+rVV10": 0.8, "optB88-vdW": 0.78, "RPBE": 0.84}}, "top_above_the_free_molecule_eV": {"covered": {"rev-vdW-DF2": 0.59, "r²SCAN+rVV10": 0.71, "optB88-vdW": 0.61, "RPBE": 1.52, "range": "0.93 eV, 108% of their mean size (0.12 eV without RPBE)", "signs": "agree"}, "clean": {"rev-vdW-DF2": -0.02, "r²SCAN+rVV10": -0.11, "optB88-vdW": 0.0, "RPBE": 0.72}}, "top_above_the_products_eV": {"covered": {"rev-vdW-DF2": 1.17, "r²SCAN+rVV10": 1.4, "optB88-vdW": 1.12, "RPBE": 0.89, "range": "0.51 eV, 45% of their mean size (0.28 eV without RPBE)"}, "clean": {"rev-vdW-DF2": 1.43, "r²SCAN+rVV10": 1.57, "optB88-vdW": 1.43, "RPBE": 1.3}}, "reaction_energy_eV": {"covered": {"rev-vdW-DF2": 0.85, "r²SCAN+rVV10": 0.82, "optB88-vdW": 0.98, "RPBE": 1.17, "range": "0.35 eV, 37% of their mean size (0.16 eV without RPBE)", "signs": "agree"}, "clean": {"rev-vdW-DF2": -0.69, "r²SCAN+rVV10": -0.77, "optB88-vdW": -0.65, "RPBE": -0.46}}, "rise_of_the_top_from_the_clean_face_eV": {"rev-vdW-DF2": 0.61, "r²SCAN+rVV10": 0.83, "optB88-vdW": 0.61, "RPBE": 0.8, "range": "0.22 eV, 31% of their mean size (0.22 eV without RPBE)", "signs": "agree"}, "rates": {"about": "By transition-state theory, at kT/h over the highest in free energy of the top and the two sides, with no tunnelling, diffusion or count of equivalent paths. Where two fragments meet, a constant is per site, and is to be multiplied by both coverages. The adsorbate's atoms vibrate harmonically on a rigid slab, with imaginary modes and those under 50 cm⁻¹ raised to that, which understates the entropy of what is loosely bound. They leave out the layer's own vibrations and the entropy of its arrangements.", "°C": [200, 300, 400], "forward": {"rev-vdW-DF2_zero_point_change_to_the_top_eV": -0.22, "rev-vdW-DF2_prefactor_over_the_top_at_300_°C_per_s": "2.6e+13", "log10_rate_constant_per_s": {"rev-vdW-DF2": [-5.9, -2.5, 0.0], "r²SCAN+rVV10": [-8.0, -4.2, -1.5], "optB88-vdW": [-6.7, -3.1, -0.5], "RPBE": [-6.3, -2.8, -0.3], "range": [2.1, 1.7, 1.5], "range_without_RPBE": [2.1, 1.7, 1.5]}}, "backward": {"rev-vdW-DF2_zero_point_change_to_the_top_eV": -0.11, "rev-vdW-DF2_prefactor_over_the_top_at_300_°C_per_s": "1.1e+14", "log10_rate_constant_per_s": {"rev-vdW-DF2": [2.6, 4.7, 6.1], "r²SCAN+rVV10": [0.2, 2.7, 4.5], "optB88-vdW": [3.1, 5.1, 6.5], "RPBE": [5.5, 7.1, 8.2], "range": [5.3, 4.4, 3.7], "range_without_RPBE": [2.9, 2.4, 2.0]}}, "from_the_gas": {"about": "Of an ideal gas that is trapped at every collision, and then either leaves or takes this step, on 15 sites a nm². It assumes a free way to where the path begins, which may be a ready hole in the layer, so the real chance may be orders of magnitude lower.", "collisions_per_site_and_s_at_10_Pa": [14000.0, 13000.0, 12000.0], "log10_chance_per_collision_if_the_way_in_is_free": {"rev-vdW-DF2": [-8.6, -7.6, -6.9], "r²SCAN+rVV10": [-9.9, -8.7, -7.8], "optB88-vdW": [-8.7, -7.7, -7.0], "RPBE": [-18.4, -15.7, -13.8], "range": [9.8, 8.1, 6.9], "range_without_RPBE": [1.3, 1.1, 0.9]}}}, "in_rev-vdW-DF2": {"apart": {"CH3OH*": "O to 1 Ru", "CH3O*": "O to 3 Ru", "H*": "H to 3 Ru"}, "along_the_path": {"before": {"eV_against_the_top_on_the_structures_mesh": -1.73, "parting_O5–H6_Å": 1.03, "bonded": "O to 1 Ru"}, "top": {"eV_against_the_top_on_the_structures_mesh": 0.0, "parting_O5–H6_Å": 1.45, "bonded": "O to 2 Ru; H to 2 Ru"}, "after": {"eV_against_the_top_on_the_structures_mesh": -0.55, "parting_O5–H6_Å": 2.23, "bonded": "O to 2 Ru; H to 3 Ru"}}, "at_the_top": {"bonds_to_the_slab_Å": {"O5–Ru(s)": [2.16, 2.19], "H6–Ru(s)": [1.81, 1.98]}, "own_bonds_Å": {"C1–H2": 1.1, "C1–H3": 1.1, "C1–H4": 1.1, "C1–O5": 1.45}, "bader_charge_e": -0.11, "bader_charges_e": {"C1": 0.41, "H2": 0.07, "H3": 0.1, "H4": 0.08, "O5": -0.93, "H6": 0.16}, "work_function_eV": {"the_layer_alone": 7.5, "with_it": 7.07}, "wavenumbers_cm-1": "1202i 64 88 134 207 300 331 638 892 1098 1103 1186 1396 1404 1411 2952 3049 3055", "to_the_nearest_spectators_Å": ["H6–F(l) 2.17", "O5–F(l) 2.78", "C1–F(l) 2.86"], "structure_Å": "C1 0.00 0.00 3.11; H2 -0.28 -0.93 3.62; H3 -0.73 0.80 3.29; H4 1.01 0.33 3.40; O5 0.00 -0.28 1.68; H6 0.84 -1.32 1.13; Ru(s) -1.35 0.17 0.06; Ru(s) 1.26 0.22 -0.03; Ru(s) -0.13 -2.24 -0.08; F(l) 2.75 -2.01 1.91; F(l) -2.78 -0.30 1.58; F(l) 0.13 2.57 1.86"}}, "run_times": ["a search for a fragment's layers with the learned potential PET-MAD (88 atoms): 1,569 s on 16 vCPUs (AMD EPYC).", "anneals by molecular dynamics, and relaxations with a learned potential, and not DFT (76 atoms): 120 s on one shared H100.", "relaxations with a learned potential, and not DFT (76 atoms): 2 s on one shared H100.", "rev-vdW-DF2 relaxation of a slab in our DFT code, 4 runs (76 atoms): 44 to 110 s each on 16 vCPUs (AMD EPYC).", "rev-vdW-DF2 single point on a slab in our DFT code, with a search for lower electronic states, 3 runs (76 to 82 atoms): 32 to 503 s each on 16 vCPUs (AMD EPYC, Intel Xeon).", "a search for a fragment's poses with the learned potential PET-MAD (70 atoms): 134 s on 16 vCPUs (AMD EPYC).", "a search for a step's saddles with the learned potential PET-MAD, 2 runs (70 to 82 atoms): 313 to 958 s each on 16 vCPUs (AMD EPYC, Intel Xeon).", "a search for a fragment's poses among spectators with the learned potential PET-MAD (82 atoms): 392 s on 16 vCPUs (Intel Xeon).", "rev-vdW-DF2 search for a saddle and its ends in our DFT code, with the learned potential PET-MAD choosing the steps (82 atoms): 708 s on 16 vCPUs (AMD EPYC).", "r²SCAN+rVV10 single point on a slab in our DFT code, with a search for lower electronic states, 2 runs (76 to 82 atoms): 122 to 178 s each on 16 vCPUs (AMD EPYC).", "optB88-vdW single point on a slab in our DFT code, with a search for lower electronic states, 2 runs (76 to 82 atoms): 39 to 131 s each on 16 vCPUs (AMD EPYC, Intel Xeon).", "RPBE single point on a slab in our DFT code, with a search for lower electronic states, 2 runs (76 to 82 atoms): 35 to 52 s each on 16 vCPUs (AMD EPYC).", "rev-vdW-DF2 force constants of an adsorbate by finite differences in our DFT code (82 atoms): 517 s on 16 vCPUs (AMD EPYC)."]}